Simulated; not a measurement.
{"material": "amorphous SiO₂/largely crystalline HfO₂ with an oxide layer of 75% Sc and 25% Ag", "family": "dipole layers between amorphous silica and largely crystalline hafnia", "design": {"dopant": "Sc", "codopant": "Ag", "share": 25}, "added_cations_1e14_per_cm2": {"Ag": 1.81, "Sc": 5.44}, "method": "Learned potentials made this structure. NEP89 quenched the two films, and PET-MAD relaxed them, and then, with every mass set to 25 u, melted the middle of the stack at 5000 K, held it at 3200 K for 4.5 ps, cooled it to 1400 K in 9 ps and then to 100 K, and relaxed it. r²SCAN at 500 eV (PAW, Γ point, dipole correction) then relaxed it for up to 12 steps, towards 0.12 eV/Å. Atoms tagged 0 stayed where the potentials put them, and those tagged 2 moved as one body. The undoped stacks' and crystalline oxides' values were calculated beforehand in the DFT code, with the same PAW files. A threshold shift is the vacuum step of a blank, which is the same stack with a layer of HfO₂, less this stack's.", "check_against_measurements": "This method missed its check: for six elements, differences between mean shifts were 0.32 V off, where 0.25 was allowed and predicting no change gives 0.44. That supports a large change's direction, and not its size. The other quantities are unchecked. No measured shift was compared for Ag. Measured with Sc alone, in other stacks: −0.05 V for a whole film of its oxide, with fixed charge taken out (Adachi et al., ECS Transactions 11(4), 157, 2007).", "limits": "There is no silicon channel, gate metal or fixed charge, and the layer was put at the interface by hand. The potentials have no explicit long-range electrostatics. PET-MAD's energies favour large dipoles more than r²SCAN's do, so it probably exaggerates differences between layers. The slab's free faces can set its gap. The melt's height is fixed by an assumed volume for each oxide, which the added thickness mostly repeats.", "note": "This is one small glass. Its step scatters from glass to glass by 0.6 to 1.2 V, depending on the layer, so only the mean of many is a prediction. A state's shares are as the DFT code divides it among the atoms, and another division would give other shares.", "zero_of_the_shifts": "The blank only adds HfO₂ to HfO₂, which should shift nothing, yet its vacuum step lies 0.26 ± 0.05 V from that of the stack with no layer, for an unknown cause. So the zero of these shifts is unsure by about that much, and those from the blank were mostly more negative than the measured ones.", "threshold_shift_of_all_cells_V": {"mean": -0.388, "standard_error": 0.074, "cells": 125, "mean_from_the_stack_with_no_layer": -0.122}, "r2SCAN": {"vacuum_step_hafnia_less_silica_eV": -1.371, "slab_gap_eV": 3.454, "highest_filled_state_shares": {"Si": 0.0, "O": 0.38, "Hf": 0.04, "Sc": 0.02, "Ag": 0.57}, "lowest_empty_state_shares": {"Si": 0.0, "O": 0.4, "Hf": 0.58, "Sc": 0.01, "Ag": 0.01}, "threshold_shift_V": -0.157, "largest_force_left_eV_per_angstrom": 0.059, "dopants": {"Ag": {"effective_coordination_number": 3.98, "oxygen_bond_angstrom": 2.41, "share_of_its_oxygens_on_Si": 0.67, "share_of_its_oxygens_on_Hf": 0.56}, "Sc": {"effective_coordination_number": 4.38, "oxygen_bond_angstrom": 2.04, "share_of_its_oxygens_on_Si": 0.67, "share_of_its_oxygens_on_Hf": 0.5}}, "Si_O_Si_bridges": 38, "oxygens_on_one_Si": 20, "O_O_bonds": 0}, "structure_from_the_learned_potentials": {"cell_angstrom": [10.5, 10.5, 29.0], "elements": "Si O O O O O O O O O Si O Si O O Si Si Si O O O O Si O O O O O Si O O Si O O O Si Si O O O O O O O O Si O Si O O Si Si Si O Si Si Si Si O O Si O O Si O O O Si O O Si O O O Hf Hf Hf O O Hf Hf O O O O Hf O O O Hf O O Hf O O O Hf O O Hf Hf Hf O Hf O O O O Hf O Hf O O O Hf Hf O O O O Hf O Hf O Hf O O O O Hf O O O O O O O Hf O O O O Hf Hf Sc O Sc O Sc Sc O O O Ag O O O Ag O Sc O Sc", "tags": "101111111000101100001001001001001111110001001000101111111000110011000111211211111111222211121212121221211221222221112122212122121222112111211222111111111111111111", "positions_angstrom": [[6.951, 4.446, 15.817], [1.604, 3.578, 8.805], [8.861, 1.84, 9.593], [1.384, 2.157, 11.078], [1.933, 4.618, 11.283], [8.265, 9.738, 10.014], [6.617, 2.262, 11.147], [5.535, 5.293, 15.658], [5.444, 9.162, 10.8], [5.848, 6.997, 9.168], [1.526, 3.075, 7.272], [8.261, 9.441, 5.541], [8.247, 2.457, 10.952], [1.726, 1.472, 7.207], [6.139, 4.823, 10.343], [2.8, 5.802, 11.955], [8.939, 3.014, 6.187], [4.393, 4.19, 7.214], [9.164, 0.213, 7.664], [5.529, 4.785, 6.156], [2.795, 9.299, 10.229], [5.599, 0.946, 6.37], [9.341, 0.075, 6.046], [1.223, 5.952, 19.878], [7.541, 5.536, 7.725], [2.897, 3.779, 6.609], [4.309, 0.879, 10.686], [0.413, 10.182, 5.785], [8.28, 0.438, 8.985], [3.286, 5.529, 13.524], [4.138, 5.215, 8.447], [7.196, 8.347, 6.173], [4.697, 8.257, 13.073], [7.396, 8.365, 12.381], [0.413, 10.327, 10.729], [0.727, 6.976, 13.266], [1.234, 9.248, 9.668], [7.255, 5.69, 12.594], [1.435, 9.415, 8.025], [3.192, 10.084, 6.136], [8.231, 4.339, 5.484], [6.561, 7.803, 14.911], [5.116, 2.912, 7.91], [6.744, 0.899, 8.699], [8.172, 6.566, 10.12], [7.1, 5.345, 6.166], [7.702, 2.66, 7.211], [7.386, 6.855, 8.669], [4.002, 6.209, 10.948], [7.171, 6.848, 5.486], [2.203, 3.351, 10.332], [4.952, 5.77, 9.734], [0.311, 1.135, 11.744], [8.134, 5.512, 15.441], [4.306, 9.942, 9.974], [7.515, 5.277, 11.071], [5.93, 9.115, 12.393], [1.708, 10.411, 6.768], [7.702, 8.119, 7.703], [9.097, 1.572, 5.395], [4.911, 2.276, 11.227], [2.555, 10.464, 15.561], [4.488, 10.1, 8.365], [6.295, 1.896, 7.508], [0.254, 8.015, 9.904], [0.682, 0.678, 13.273], [5.653, 8.899, 6.191], [4.717, 10.113, 6.756], [10.487, 3.394, 6.698], [3.85, 3.237, 10.37], [3.205, 1.41, 15.982], [4.643, 2.566, 12.772], [4.713, 5.987, 23.604], [1.729, 7.022, 11.984], [0.315, 5.992, 18.057], [6.152, 9.49, 22.078], [10.427, 2.635, 18.175], [9.398, 7.416, 18.522], [1.466, 7.918, 18.01], [10.436, 9.352, 18.246], [2.442, 0.808, 19.464], [3.728, 2.472, 19.717], [6.305, 2.592, 19.829], [6.844, 5.911, 19.872], [2.272, 5.989, 23.553], [0.902, 2.49, 22.072], [9.964, 9.489, 23.604], [5.037, 0.74, 21.786], [3.742, 6.262, 19.261], [5.034, 2.472, 18.064], [0.131, 9.521, 16.222], [10.286, 7.74, 21.79], [7.342, 0.689, 19.428], [5.038, 7.738, 21.791], [3.279, 1.413, 17.613], [10.288, 4.24, 21.788], [7.976, 6.917, 13.958], [2.272, 2.49, 23.546], [6.205, 0.808, 17.829], [8.818, 4.238, 23.181], [6.155, 2.489, 22.083], [7.679, 4.122, 19.37], [9.964, 5.989, 23.604], [7.502, 7.837, 19.332], [1.061, 9.466, 20.0], [5.037, 4.238, 21.79], [2.313, 0.737, 21.591], [1.15, 2.561, 19.943], [0.903, 5.99, 22.078], [2.272, 9.493, 23.551], [3.565, 4.237, 23.179], [7.522, 2.492, 23.56], [7.565, 4.235, 21.597], [1.367, 4.12, 17.907], [2.714, 4.284, 19.426], [2.711, 7.933, 19.612], [7.565, 0.744, 21.597], [8.599, 9.783, 18.791], [7.564, 7.739, 21.596], [4.712, 9.488, 23.602], [3.566, 0.737, 23.176], [1.231, 6.134, 16.251], [6.152, 5.988, 22.08], [8.762, 2.215, 19.231], [3.566, 7.738, 23.18], [7.522, 9.492, 23.551], [4.724, 1.838, 15.718], [2.315, 4.241, 21.592], [3.579, 9.638, 19.318], [8.817, 7.738, 23.18], [9.966, 2.488, 23.601], [10.286, 0.738, 21.786], [7.05, 3.131, 14.92], [6.776, 3.98, 17.487], [4.713, 2.486, 23.605], [3.826, 7.342, 16.206], [10.02, 2.071, 16.285], [0.602, 0.777, 15.281], [7.522, 5.99, 23.553], [9.73, 7.533, 12.938], [6.414, 9.447, 20.031], [2.315, 7.739, 21.596], [0.902, 9.489, 22.076], [8.818, 0.739, 23.181], [2.009, 8.211, 16.03], [2.068, 2.435, 15.376], [1.871, 4.722, 14.995], [8.549, 4.054, 10.983], [4.927, 6.144, 17.512], [4.774, 6.879, 14.501], [6.303, 7.55, 17.86], [1.449, 8.055, 14.221], [0.814, 0.729, 18.163], [6.113, 9.449, 16.479], [0.568, 5.451, 13.797], [6.062, 0.028, 13.176], [9.39, 4.568, 18.429], [2.746, 9.499, 12.779], [9.281, 1.725, 12.006], [5.887, 1.799, 14.051], [4.084, 4.235, 17.853], [9.14, 8.382, 11.031]]}, "structure_after_r2SCAN": {"cell_angstrom": [10.5, 10.5, 29.0], "elements": "Si O O O O O O O O O Si O Si O O Si Si Si O O O O Si O O O O O Si O O Si O O O Si Si O O O O O O O O Si O Si O O Si Si Si O Si Si Si Si O O Si O O Si O O O Si O O Si O O O Hf Hf Hf O O Hf Hf O O O O Hf O O O Hf O O Hf O O O Hf O O Hf Hf Hf O Hf O O O O Hf O Hf O O O Hf Hf O O O O Hf O Hf O Hf O O O O Hf O O O O O O O Hf O O O O Hf Hf Sc O Sc O Sc Sc O O O Ag O O O Ag O Sc O Sc", "tags": "101111111000101100001001001001001111110001001000101111111000110011000111211211111111222211121212121221211221222221112122212122121222112111211222111111111111111111", "positions_angstrom": [[7.295, 4.461, 15.602], [1.604, 3.578, 8.805], [8.875, 1.841, 9.577], [1.454, 2.093, 10.991], [2.01, 4.553, 11.287], [8.291, 9.724, 9.981], [6.685, 2.242, 11.201], [5.88, 5.295, 15.433], [5.547, 9.18, 10.725], [5.848, 6.997, 9.168], [1.526, 3.075, 7.272], [8.261, 9.441, 5.541], [8.316, 2.451, 10.954], [1.726, 1.472, 7.207], [6.205, 4.781, 10.28], [2.878, 5.755, 11.918], [8.939, 3.014, 6.187], [4.393, 4.19, 7.214], [9.164, 0.213, 7.664], [5.529, 4.785, 6.156], [2.847, 9.288, 10.223], [5.599, 0.946, 6.37], [9.341, 0.075, 6.046], [1.618, 6.049, 19.65], [7.541, 5.536, 7.725], [2.897, 3.779, 6.609], [4.349, 0.858, 10.71], [0.413, 10.182, 5.785], [8.28, 0.438, 8.985], [3.402, 5.518, 13.472], [4.138, 5.215, 8.447], [7.196, 8.347, 6.173], [4.861, 8.28, 12.992], [7.533, 8.365, 12.268], [0.435, 10.277, 10.699], [0.873, 7.008, 13.172], [1.293, 9.211, 9.654], [7.272, 5.725, 12.546], [1.435, 9.415, 8.025], [3.192, 10.084, 6.136], [8.231, 4.339, 5.484], [6.786, 7.828, 14.793], [5.116, 2.912, 7.91], [6.744, 0.899, 8.699], [8.208, 6.549, 10.086], [7.1, 5.345, 6.166], [7.702, 2.66, 7.211], [7.386, 6.855, 8.669], [4.101, 6.152, 10.953], [7.171, 6.848, 5.486], [2.256, 3.318, 10.293], [5.001, 5.735, 9.709], [0.386, 1.101, 11.69], [8.47, 5.541, 15.277], [4.353, 9.933, 9.966], [7.558, 5.271, 11.036], [6.083, 9.132, 12.299], [1.708, 10.411, 6.768], [7.702, 8.119, 7.703], [9.097, 1.572, 5.395], [4.95, 2.27, 11.2], [2.888, 10.516, 15.356], [4.488, 10.1, 8.365], [6.295, 1.896, 7.508], [0.344, 7.954, 9.869], [0.834, 0.676, 13.195], [5.653, 8.899, 6.191], [4.717, 10.113, 6.756], [10.487, 3.394, 6.698], [3.903, 3.201, 10.303], [3.551, 1.462, 15.753], [4.703, 2.603, 12.736], [5.143, 6.093, 23.356], [1.845, 6.994, 11.875], [0.662, 6.102, 17.866], [6.582, 9.596, 21.829], [10.789, 2.75, 17.965], [9.765, 7.524, 18.313], [1.832, 8.018, 17.792], [10.796, 9.444, 18.036], [2.827, 0.89, 19.209], [4.116, 2.553, 19.469], [6.682, 2.683, 19.593], [7.217, 6.007, 19.637], [2.701, 6.095, 23.304], [1.331, 2.596, 21.824], [10.394, 9.595, 23.355], [5.467, 0.846, 21.538], [4.123, 6.351, 19.019], [5.408, 2.548, 17.809], [0.424, 9.589, 16.042], [10.716, 7.846, 21.541], [7.727, 0.792, 19.181], [5.468, 7.844, 21.542], [3.651, 1.474, 17.381], [10.717, 4.346, 21.54], [8.171, 6.946, 13.839], [2.701, 2.596, 23.297], [6.615, 0.919, 17.571], [9.247, 4.344, 22.932], [6.584, 2.595, 21.834], [8.043, 4.211, 19.136], [10.394, 6.095, 23.355], [7.864, 7.942, 19.082], [1.468, 9.592, 19.756], [5.467, 4.344, 21.541], [2.743, 0.843, 21.342], [1.556, 2.666, 19.69], [1.332, 6.096, 21.829], [2.701, 9.599, 23.302], [3.995, 4.343, 22.93], [7.952, 2.598, 23.311], [7.995, 4.341, 21.348], [1.74, 4.224, 17.635], [3.098, 4.362, 19.17], [3.104, 8.027, 19.359], [7.995, 0.85, 21.348], [8.961, 9.885, 18.534], [7.994, 7.845, 21.348], [5.142, 9.594, 23.353], [3.995, 0.843, 22.927], [1.502, 6.259, 16.058], [6.581, 6.094, 21.831], [9.148, 2.323, 19.039], [3.996, 7.844, 22.931], [7.952, 9.598, 23.302], [5.064, 1.922, 15.5], [2.745, 4.347, 21.343], [3.974, 9.727, 19.071], [9.246, 7.844, 22.931], [10.395, 2.594, 23.352], [10.716, 0.844, 21.537], [7.404, 3.16, 14.686], [7.138, 4.018, 17.258], [5.142, 2.592, 23.356], [4.127, 7.33, 16.0], [10.321, 2.219, 16.093], [0.895, 0.86, 15.181], [7.952, 6.096, 23.304], [9.886, 7.584, 12.836], [6.803, 9.559, 19.789], [2.744, 7.845, 21.347], [1.332, 9.595, 21.828], [9.247, 0.845, 22.932], [2.345, 8.267, 15.814], [2.382, 2.483, 15.211], [2.025, 4.731, 14.904], [8.601, 4.049, 10.997], [5.3, 6.222, 17.282], [5.02, 6.811, 14.295], [6.661, 7.644, 17.636], [1.617, 8.116, 14.064], [1.188, 0.833, 17.887], [6.512, 9.585, 16.201], [0.704, 5.491, 13.716], [6.247, 0.043, 13.074], [9.756, 4.67, 18.222], [2.937, 9.569, 12.725], [9.369, 1.708, 11.979], [6.18, 1.882, 13.808], [4.457, 4.316, 17.618], [9.239, 8.391, 10.96]]}, "run_times": ["melt and quench of 2 cells with the learned potential PET-MAD, 64 runs (162 atoms): 1,986 to 4,595 s each on 4 vCPUs (AMD EPYC, Intel Xeon).", "r²SCAN relaxation, 125 runs (162 atoms): 136 to 668 s each on 16 vCPUs (AMD EPYC, Intel Xeon).", "HSE06 single point, 4 runs (162 atoms): 524 to 683 s each on 16 vCPUs (AMD EPYC)."]}